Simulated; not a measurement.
{"material": "amorphous Zr₆₅Ga₂₄Ti₁₁ oxide", "family": "optical oxide films and glasses", "design": {"base": "Zr", "second": "Ga", "second_percent": 24, "third": "Ti", "third_percent": 11, "fourth": null, "fourth_percent": 0}, "nominal_atomic_percent": {"Ga": 8.33, "O": 65.28, "Ti": 3.82, "Zr": 22.57}, "method": "One cell of this glass, which learned potentials quenched from the melt and DFT then relaxed. One cell's values scatter about the glass's. Springs kept the hot anions from pairing. So fast a quench leaves more disorder than a real glass has, and the composition may really crystallise or unmix. VASP then calculated the cells in r²SCAN+rVV10 at one k-point, without spin. A cell counts as relaxed if no force is over 0.15 eV/Å. A learned potential proposes how the ions follow a strain or a field, and directions in which it slides are pinned. That can leave one cell's modulus a fifth too high. The moduli are Voigt's averages, an upper bound. Neighbours are counted within 1.32 times the cation's usual distance to its three nearest anions, and their means are over the cations. The mean bond length averages each kind of bond's median. The formation energy is from the elements' crystals and molecules, whose runs had their own cutoff and k-meshes, with no correction. The electrons' responses are plain r²SCAN's. The spectrum is of independent electrons on a finer mesh, with the empty bands raised by HSE06's shift. Tauc's line is fitted where α is 30,000 to 200,000 per cm, and no gap is given where it ends well below the cells' lowest transitions. The index is at 633 nm, from ε∞ in a finite field, with that spectrum's dispersion.", "check_against_measurements": {"summary": "Against measurements on dense films and bulk glasses of oxides and oxynitrides, this method's mean error, and its root-mean-square error in a change, were: density 1% low and 5% (45 cases); Young's modulus 18% low and 21% (29 cases); index 1% high and 3% (34 cases); dielectric constant κ 3% low and 37% (76 cases); Tauc gap 13% low and 23% (31 cases, and 1 with no value). Over amorphous materials of all sorts, they were 1% high and 2% for 50 bond lengths, and 1% high and 13% for 53 coordination numbers. No formation energy or thermal conductivity was compared.", "properties": {"density": {"bar": "met", "least_change_taken_as_resolved": "12%"}, "Young's modulus": {"bar": "missed, with an error in a change of 21% (23% among films), against a bar of 11% and 64% for predicting no change", "least_change_taken_as_resolved": "26%"}, "refractive index": {"bar": "missed, with an error in a change of 4.1% among films, against a bar of 3.5% and 19% for predicting no change", "least_change_taken_as_resolved": "7%"}, "dielectric constant κ": {"bar": "missed, with an error in a change of 37% (45% among films), against a bar of 15% and 90% for predicting no change", "least_change_taken_as_resolved": "57%"}, "Tauc gap": {"bar": "missed, with an error in a change of 23%, against a bar of 9% and 39% for predicting no change", "least_change_taken_as_resolved": "26%"}, "mean bond length": {"bar": "missed, with an error in a change of 2.7% among films, against a bar of 2% and 22% for predicting no change", "least_change_taken_as_resolved": "4%"}, "mean coordination number": {"bar": "missed, with an error in a change of 13% (15% among films), against a bar of 10% and 69% for predicting no change", "least_change_taken_as_resolved": "17%"}}}, "known_limit": "In the comparison with measurements, five of nine films with much La or Zr had a calculated κ of 1.6 to 1.8 times the measured one, though two of LaLuO₃ had a third too little. So a rise in κ that comes from adding either may not be real.", "atoms_in_the_cell": {"Ga": 10, "O": 67, "Ti": 3, "Zr": 23}, "density_g_per_cm3": 5.195, "youngs_modulus_gpa": 130.305, "mean_coordination": 6.028, "mean_bond_length_angstrom": 2.057, "formation_energy_ev_per_atom": -3.209, "bulk_modulus_gpa": 114.001, "shear_modulus_gpa": 49.754, "failures": [], "structure_from_the_learned_potential": {"cubic_cell_side_angstrom": 10.868, "positions_angstrom": {"Ga": [[5.408, 1.994, 9.066], [6.057, 8.66, 8.345], [4.213, 10.617, 10.805], [1.233, 3.495, 8.872], [5.304, 1.313, 1.881], [10.362, 0.615, 9.012], [3.523, 3.405, 7.041], [2.323, 0.761, 8.57], [1.002, 9.823, 0.179], [7.801, 0.54, 7.697]], "O": [[3.768, 7.92, 4.8], [2.526, 6.896, 9.538], [7.828, 8.054, 8.849], [8.994, 3.4, 6.21], [5.122, 3.379, 1.647], [10.399, 2.553, 9.376], [2.005, 2.333, 7.661], [1.058, 10.561, 7.877], [8.923, 8.878, 6.212], [6.895, 6.565, 1.645], [3.925, 5.447, 0.349], [0.469, 7.946, 0.605], [1.203, 0.766, 10.145], [0.318, 3.263, 5.243], [3.995, 0.605, 9.155], [8.449, 0.439, 9.428], [10.346, 7.604, 8.399], [3.72, 1.4, 0.93], [5.326, 9.157, 9.995], [0.558, 0.04, 1.666], [5.708, 5.766, 4.484], [5.476, 10.088, 4.787], [5.208, 4.897, 7.207], [7.7, 0.6, 5.526], [8.212, 5.206, 8.306], [6.437, 3.117, 5.274], [2.74, 4.651, 8.242], [7.156, 1.4, 1.899], [9.499, 1.873, 3.444], [9.448, 6.135, 0.01], [1.5, 8.173, 6.694], [0.835, 5.581, 3.966], [2.928, 10.715, 3.709], [4.388, 7.768, 1.729], [5.27, 10.166, 1.675], [7.735, 3.776, 0.103], [4.725, 1.989, 7.171], [0.19, 5.012, 8.791], [5.024, 1.741, 3.701], [0.278, 8.696, 4.59], [7.103, 2.29, 8.0], [5.968, 6.502, 10.207], [3.439, 4.639, 3.006], [4.656, 7.418, 7.948], [6.412, 10.239, 7.352], [9.372, 4.706, 3.398], [6.137, 0.942, 10.464], [9.383, 7.154, 2.761], [1.602, 2.768, 2.372], [10.598, 6.125, 6.318], [10.182, 3.85, 1.037], [0.316, 0.273, 5.086], [1.601, 5.619, 1.38], [8.199, 5.712, 5.591], [3.494, 3.43, 5.218], [2.668, 6.011, 6.14], [1.797, 3.248, 10.6], [6.608, 7.759, 6.461], [10.382, 9.824, 9.962], [5.127, 3.752, 9.709], [2.137, 8.347, 2.883], [7.179, 8.289, 3.933], [7.027, 4.329, 2.704], [9.324, 1.43, 0.746], [9.633, 0.517, 7.225], [2.77, 9.4, 0.209], [7.925, 9.337, 0.525]], "Ti": [[9.983, 4.783, 5.22], [7.122, 9.251, 5.411], [7.781, 0.391, 0.285]], "Zr": [[6.176, 4.873, 0.642], [4.351, 5.722, 9.149], [0.011, 9.58, 6.47], [4.735, 6.643, 6.032], [9.337, 4.362, 9.827], [1.097, 10.169, 3.413], [3.152, 3.689, 1.125], [10.535, 5.862, 1.826], [5.693, 1.165, 5.507], [9.409, 8.121, 10.232], [0.432, 2.006, 0.766], [1.889, 3.821, 4.07], [6.11, 8.231, 0.715], [8.715, 7.046, 7.2], [7.136, 4.017, 6.941], [7.737, 6.292, 3.505], [8.52, 2.949, 2.109], [5.221, 3.887, 3.748], [4.166, 9.24, 3.267], [2.575, 7.262, 0.744], [9.682, 1.66, 5.356], [1.748, 7.295, 4.765], [1.363, 6.483, 7.883]]}}, "structure_relaxed_by_dft": {"cubic_cell_side_angstrom": 10.864, "positions_angstrom": {"Ga": [[5.402, 1.994, 9.068], [6.044, 8.642, 8.344], [4.214, 10.616, 10.804], [1.225, 3.503, 8.853], [5.312, 1.318, 1.862], [10.351, 0.623, 9.004], [3.536, 3.422, 7.038], [2.324, 0.758, 8.555], [1.01, 9.822, 0.179], [7.783, 0.534, 7.685]], "O": [[3.776, 7.901, 4.79], [2.525, 6.896, 9.547], [7.824, 8.042, 8.846], [9.005, 3.401, 6.22], [5.137, 3.363, 1.638], [10.39, 2.556, 9.35], [2.009, 2.335, 7.643], [1.048, 10.549, 7.877], [8.905, 8.863, 6.189], [6.927, 6.567, 1.622], [3.93, 5.45, 0.363], [0.475, 7.944, 0.593], [1.218, 0.771, 10.142], [0.319, 3.256, 5.223], [3.999, 0.6, 9.149], [8.427, 0.436, 9.423], [10.348, 7.658, 8.363], [3.701, 1.412, 0.924], [5.336, 9.158, 9.998], [0.57, 0.052, 1.668], [5.713, 5.745, 4.493], [5.466, 10.079, 4.79], [5.193, 4.88, 7.218], [7.681, 0.594, 5.528], [8.205, 5.212, 8.296], [6.443, 3.108, 5.271], [2.723, 4.662, 8.238], [7.172, 1.4, 1.905], [9.478, 1.864, 3.456], [9.449, 6.145, 0.003], [1.531, 8.169, 6.686], [0.827, 5.584, 3.971], [2.913, 10.714, 3.717], [4.402, 7.759, 1.755], [5.267, 10.171, 1.684], [7.725, 3.769, 0.096], [4.724, 1.983, 7.167], [0.176, 5.034, 8.799], [5.025, 1.736, 3.691], [0.267, 8.677, 4.601], [7.104, 2.301, 8.008], [5.957, 6.509, 10.205], [3.45, 4.627, 2.99], [4.639, 7.409, 7.942], [6.398, 10.216, 7.34], [9.373, 4.693, 3.393], [6.129, 0.956, 10.488], [9.382, 7.156, 2.773], [1.598, 2.779, 2.367], [10.597, 6.116, 6.32], [10.181, 3.855, 1.026], [0.324, 0.256, 5.105], [1.602, 5.622, 1.396], [8.202, 5.703, 5.582], [3.509, 3.432, 5.209], [2.67, 5.991, 6.123], [1.791, 3.26, 10.587], [6.607, 7.741, 6.459], [10.363, 9.842, 9.98], [5.089, 3.742, 9.73], [2.128, 8.35, 2.877], [7.129, 8.275, 3.918], [7.028, 4.336, 2.699], [9.328, 1.435, 0.741], [9.62, 0.503, 7.217], [2.783, 9.391, 0.223], [7.927, 9.333, 0.527]], "Ti": [[9.98, 4.782, 5.21], [7.11, 9.242, 5.402], [7.792, 0.394, 0.289]], "Zr": [[6.173, 4.874, 0.645], [4.338, 5.727, 9.164], [0.005, 9.538, 6.49], [4.733, 6.629, 6.026], [9.328, 4.364, 9.825], [1.08, 10.165, 3.423], [3.163, 3.667, 1.108], [10.533, 5.862, 1.821], [5.682, 1.162, 5.502], [9.405, 8.132, 10.226], [0.45, 2.005, 0.771], [1.903, 3.834, 4.065], [6.112, 8.229, 0.728], [8.703, 7.038, 7.192], [7.14, 4.017, 6.932], [7.729, 6.294, 3.502], [8.525, 2.949, 2.106], [5.227, 3.876, 3.739], [4.164, 9.248, 3.281], [2.582, 7.262, 0.768], [9.709, 1.66, 5.366], [1.751, 7.292, 4.76], [1.366, 6.488, 7.885]]}}, "run_times": ["melt and quench on the learned potential PET-MAD-S 1.6 (with VASP's single points, to correct its pressure), 6 runs (98 to 103 atoms): 3,472 to 12,508 s each on 4 vCPUs (AMD EPYC, Intel Xeon).", "r²SCAN+rVV10 relaxation in VASP, 6 runs (98 to 103 atoms): 941 to 1,534 s each on 16 vCPUs (AMD EPYC, Intel Xeon).", "r²SCAN response to a field in VASP, 4 runs (98 to 101 atoms): 1,983 to 2,187 s each on 16 vCPUs (AMD EPYC).", "r²SCAN+rVV10 force constants in VASP, 4 runs (98 to 101 atoms): 1,015 to 1,470 s each on 16 vCPUs (AMD EPYC).", "r²SCAN+rVV10 elastic constants in VASP, 6 runs (98 to 103 atoms): 1,920 to 5,744 s each on 16 vCPUs (AMD EPYC).", "HSE06 levels in VASP, 4 runs (98 to 101 atoms): 255 to 826 s each on 16 vCPUs (AMD EPYC).", "r²SCAN optical spectrum in VASP, 4 runs (98 to 101 atoms): 966 to 1,936 s each on 16 vCPUs (AMD EPYC, Intel Xeon)."]}